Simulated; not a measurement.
{"property": "binding of a point defect to a dislocation", "host": "GaAs", "host_structure": "zinc-blende", "dislocation": "Lomer edge dislocation", "burgers_vector": "1/2⟨110⟩, 4.01 Å long", "line": "⟨110⟩", "glide_plane": "{001}", "core": "Ga core", "form": "5/7 ring (rings as seen along the line)", "defect": "interstitial H", "series": ["Interstitials at the Lomer edge dislocation (Ga core) in GaAs, by defect", "Interstitial H at the dislocations of GaAs, by dislocation"], "definition": "The defect's energy in the perfect crystal less that at its best place found at the core, each over the same cell without it, so that a positive value means attraction. The defect is defined by the atoms added and removed, and may take any shape. The main value has the Fermi level 47% of the way up each method's own gap, which is about as near to the middle as the clean cores stay neutral in HSE06, and on each side the charge that HSE06 makes stable there, among those found. The cores' own bands keep their filling.", "cell": "A periodic cell of 560 atoms, 16.0 Å long along the line, has two straight dislocations of opposite sign. Each lies 20 Å from the nearest other, and the cell was strained to cancel its mean stress, except along the line. The two cores are chemically unlike, and can carry opposite charges, which shifts each one's electrostatic potential. One dislocation takes the defect.", "method": "Plane-wave PAW DFT in our DFT code, at 0 K, with no vibrations or spin–orbit coupling. Every run has a cutoff of 330 eV (the middle of its fade, and below the program's default for many elements), with our DFT code's larger frozen core for As, and Gaussian smearing of 0.01 eV. r²SCAN relaxed the structures, at its own lattice. The values in HSE06 and a dielectric-dependent r²SCAN hybrid (8.6% exact exchange, which is 1/ε∞ in r²SCAN) are single points on those. Each supercell's energy follows our DFT code's search for lower electronic states, magnetic ones included. The reference is a perfect supercell of 576 atoms with the same length along the line. Forces are under 0.02 eV/Å, at the k-point (¼, ¼, ¼). Charged cells have Kumagai and Oba's correction, with r²SCAN's static permittivity (a mean of 13.7), and the two cells are aligned by the potential at the atoms farthest from the cores. A charge counts only where our own test finds its carriers bound to the defect, and not spread through the cell or along a core. A carrier that only a hybrid's own relaxation would trap is missed.", "search": "At the core the learned potential PET-MAD made 94 relaxations, from unlike hollows and other places and from random leaps. At each charge of the main search another learned potential relaxed 74 starts. DFT relaxed 11 structures: the lowest of those, and at other charges its own lowest and some with a bond opened. The perfect crystal was searched likewise, with 9 in DFT.", "known_errors": "This kind of calculation missed its small check against measurements. In Si, r²SCAN binds neutral O 44% and neutral B 90% more strongly than measured, and neutral Au 53% more weakly, though measurements average over sites. A weaker check of sites, mostly against images of nitride alloys, passed with 9 of 10: in eight cases in GaN, AlN and diamond (four from one experiment) r²SCAN puts the solute on the observed side of the core, as its size alone would, and in GaN it picks the dislocation that gathers more Al, but not the one that gathers more Mg. Binding energies in other hosts, and the charge levels, are unchecked. In 15 repeats, a cell with 1.8 times the atoms changed r²SCAN's binding by 0.025 eV (3%) on average, and by up to 0.08 eV (20%) for a charged dopant in GaAs. In 5, a longer line changed it by 0.016 eV (1%) on average. In 29 random cases, two searches from different seeds, one twice as wide and neither with exchanges of atoms, gave main values within 0.05 eV in 25. For a vacancy and an interstitial in SiC they differed by 0.6 and 0.7 eV (19 and 66%). In 6 cases the energy at some charge differed by over 0.1 eV, so the other charges and the levels are less sure. On 67 bindings in 14 semiconductors, r²SCAN in VASP differed by 0.024 eV (2%) on average, and at most by 0.18 eV (43%), for Cu in InP. That leaves out five in which VASP ended in another spin state, and those in which it gave no value. In 58 tests of r²SCAN, PBEsol and RPBE on small cells, these settings gave forces within 0.5% of those at 600 eV with the default cores.", "doubts": ["A charged defect's binding here includes the electrostatic potential of a charged line, which depends on the distance to the other core, and in a real crystal on its screening.", "Some of these results are doubtful; see the notes after them."], "charge": {"at_the_core": 1, "in_the_perfect_crystal": 1}, "binding_energy_eV": {"r²SCAN": 1.59, "HSE06": 1.62, "dielectric-dependent r²SCAN hybrid": 1.64}, "by_charge": {"+3": {"r²SCAN at the core": "2 Ga at 1.69 Å, 0.0 μB, but not stable while the clean core is neutral, so the core itself may hold these carriers", "r²SCAN in the perfect crystal": "not calculated"}, "+2": {"r²SCAN at the core": "leaves holes in a band", "r²SCAN in the perfect crystal": "not calculated"}, "+1": {"r²SCAN at the core": "2 Ga at 1.70 Å, 0.0 μB", "r²SCAN in the perfect crystal": "1 As + 1 Ga at 1.54–1.85 Å, 0.0 μB", "binding_eV": {"r²SCAN": 1.59, "HSE06": 1.62}}, "0": {"r²SCAN at the core": "leaves electrons in a band", "r²SCAN in the perfect crystal": "1 Ga + 1 As at 1.66–1.72 Å, 1.0 μB, and metastable, as freeing carriers to a band gains 0.14 eV"}, "−1": {"r²SCAN at the core": "leaves electrons in a band", "r²SCAN in the perfect crystal": "1 Ga at 1.65 Å, 0.0 μB"}}, "charge_levels": {"about": "Transitions between the charges that count, in eV above the perfect crystal's valence edge, so with no shallow, hydrogen-like ones. HSE06 has only the charges that r²SCAN makes stable in or near its gap, at the core or in the crystal. The core's are given only within the window in which the clean core stays neutral, as judged by the clean array's bands and by opening a bond to trap two carriers.", "r²SCAN": {"crystal's_gap": 0.96, "in_the_perfect_crystal": {"+1/−1": 0.7}, "window": [0.24, 0.37], "at_the_core": "none found", "binding_eV_with_the_Fermi_level_at_the_window's_ends": [1.59, 1.59]}, "HSE06": {"crystal's_gap": 1.36, "in_the_perfect_crystal": {"+1/−1": 0.92}, "window": [0.28, 0.69], "at_the_core": "none found", "binding_eV_with_the_Fermi_level_at_the_window's_ends": [1.62, 1.62]}}, "structures_in_r²SCAN": {"about": "Of the main states. Atoms are given in Å from the guest, with z along the line, and at the core y normal to {001}. The crystal's nearest neighbours are 2.45 Å apart. An interstitial's clean site is the six nearest atoms of the clean cell. A Löwdin charge depends on its basis, and suits only a comparison of the two places.", "clean_core": {"period_ang": 4.01, "in_8.02_ang_of_line": {"rings_of_3_4_5_or_7_atoms": {"5": 4, "7": 4}, "atoms_without_their_four_usual_neighbours": {"Ga bonded to 3 As and 1 Ga": 4}}, "shortest_and_longest_bonds_ang": {"Ga–As": [2.37, 2.71], "Ga–Ga": [2.43, 2.44]}, "least_and_greatest_bond_angle_deg": [98, 133]}, "at_the_core": {"ang_from_the_core's_middle": 1.1, "side": "the extra half-plane's (compressed)", "clean_site's_Voronoi_volume_percent_over_the_crystal's": -0.5, "electron's_potential_energy_at_the_clean_site_over_the_far_atoms'_eV": 0.68, "nearest_atoms": "2 Ga at 1.70 Å", "host_atoms_that_moved_over_0.3_bonds": 0, "Lowdin_charge_e": -0.09, "moment_added_to_the_cell_muB": 0.0, "charge_correction_eV": 0.05, "atoms": ["H 0.00 0.00 0.00", "Ga 1.57 -0.65 0.00", "Ga -1.57 -0.65 0.00", "As 2.96 1.29 0.00", "As -2.96 1.29 0.00", "As 1.82 -1.84 -2.06", "As -1.82 -1.84 -2.06", "As 1.82 -1.84 2.06", "As -1.82 -1.84 2.06", "Ga 0.00 -3.37 -1.99", "Ga 0.00 -3.37 2.00", "Ga -2.44 2.63 -2.02", "Ga 2.44 2.63 2.02", "Ga 2.44 2.63 -2.02", "Ga -2.44 2.63 2.03", "Ga 1.22 -0.50 -4.04", "Ga -1.22 -0.50 -4.04", "Ga -1.22 -0.50 4.04", "Ga 1.22 -0.50 4.04", "As 0.00 3.82 -2.00", "As 0.00 3.82 2.00"]}, "in_the_perfect_crystal": {"nearest_atoms": "1 As + 1 Ga at 1.54–1.85 Å", "host_atoms_that_moved_over_0.3_bonds": 0, "Lowdin_charge_e": -0.03, "moment_added_to_the_cell_muB": 0.0, "charge_correction_eV": 0.06, "atoms": ["H 0.00 0.00 0.00", "As 0.00 1.54 0.00", "Ga 0.00 -1.85 0.00", "Ga -1.21 2.04 2.09", "Ga -1.21 2.04 -2.10", "Ga 2.42 2.04 0.00", "As 1.19 -2.18 2.06", "As -2.38 -2.18 0.00", "As 1.19 -2.18 -2.06", "As 0.01 1.15 4.02", "As -3.48 1.15 2.00", "As 3.48 1.15 2.01", "As -3.48 1.15 -2.01", "As 0.01 1.15 -4.02", "As 3.48 1.15 -2.01", "Ga -0.03 -1.31 4.03", "Ga -3.48 -1.31 2.03", "Ga 3.50 -1.31 1.99", "Ga -0.03 -1.31 -4.03", "Ga -3.48 -1.31 -2.04", "Ga 3.50 -1.31 -1.99"]}}, "notes_on_the_results": {"doubts": ["In r²SCAN the clean cell would itself take up charge at that Fermi level, so the neutral line isn't the true reference there.", "So whatever happens over about 5 Å from a core may owe more to the cell than to a lone dislocation."]}, "run_times": ["r²SCAN relaxation of the host alone in the dipole's cell, with a search for lower electronic states, in our DFT code (560 atoms): 49 s on one H200.", "a search of a defect's sites and shapes, with the learned potential PET-MAD, 2 runs (560 to 576 atoms): 313 to 527 s each on 16 vCPUs (AMD EPYC, Intel Xeon).", "r²SCAN relaxation of the defect in the dipole's cell, with a search for lower electronic states, in our DFT code, 11 runs (561 atoms): 46 to 133 s each on one H100.", "relaxations with a learned potential, and not DFT, 10 runs (561 to 577 atoms): 15 to 22 s each on one shared H100.", "HSE06 single point of the defect in the dipole's cell, with a search for lower electronic states, in our DFT code, 2 runs (561 atoms): 91 to 92 s each on one H100.", "HSE06 single point of the host alone in the dipole's cell, with a search for lower electronic states, in our DFT code (560 atoms): 83 s on one H200.", "r²SCAN relaxation of carriers that the clean core traps, in the dipole's cell, with a search for lower electronic states, in our DFT code, 2 runs (560 atoms): 45 to 52 s each on one H200.", "HSE06 single point of carriers that the clean core traps, in the dipole's cell, with a search for lower electronic states, in our DFT code (560 atoms): 82 s on one H200.", "dielectric-dependent r²SCAN hybrid single point of the defect in the dipole's cell, with a search for lower electronic states, in our DFT code (561 atoms): 125 s on one H100.", "dielectric-dependent r²SCAN hybrid single point of the host alone in the dipole's cell, with a search for lower electronic states, in our DFT code (560 atoms): 116 s on one H200.", "r²SCAN relaxation of the host alone in the perfect supercell, with a search for lower electronic states, in our DFT code (576 atoms): 41 s on one H100.", "r²SCAN relaxation of the defect in the perfect supercell, with a search for lower electronic states, in our DFT code, 9 runs (577 atoms): 47 to 97 s each on one H100.", "HSE06 single point of the defect in the perfect supercell, with a search for lower electronic states, in our DFT code, 2 runs (577 atoms): 98 to 100 s each on one H100.", "HSE06 single point of the host alone in the perfect supercell, with a search for lower electronic states, in our DFT code (576 atoms): 87 s on one H200.", "dielectric-dependent r²SCAN hybrid single point of the defect in the perfect supercell, with a search for lower electronic states, in our DFT code (577 atoms): 127 s on one H100.", "dielectric-dependent r²SCAN hybrid single point of the host alone in the perfect supercell, with a search for lower electronic states, in our DFT code (576 atoms): 114 s on one H200."]}